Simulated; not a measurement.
{"formula": "ZnGaON", "space_group": "Pca2_1", "property": "piezoelectric response", "method": {"name": "r²SCAN, from the Berry phases and stresses of strained cells, the Born charges and the vibrations at Γ, at 0 K", "program": "dft", "known_error": "In our tests of r²SCAN on three crystals like wurtzite, d₃₃ was 2 to 20% from the measured one, and a soft crystal's coefficients, or those whose electrons' and atoms' parts largely cancel, can be much further off."}, "notes": ["The coefficients are the independent ones of one domain, in Voigt's notation, with x along a and y in the plane of a and b. e is for a held strain, and d for a free crystal.", "The remaining notes are on the crystal's structure and ground state.", "The gap of an oxide of Zn, Cd, In or tetravalent Sn in r²SCAN is often half the real one."], "structure": {"cell": {"a": 5.561, "b": 6.41, "c": 5.206}, "sites": [["Zn", "4a", 0.0792, 0.1336, 0], ["Ga", "4a", 0.0876, 0.6168, 0.0008], ["O", "4a", 0.0735, 0.1325, 0.3904], ["N", "4a", 0.0905, 0.6184, 0.3694]], "relaxed_in": "r²SCAN", "starting_structure": "a calculated one from the Open Quantum Materials Database"}, "values": {"largest_longitudinal_e_C_per_m2": 0.91, "largest_longitudinal_d_pC_per_N": 4.7, "largest_shear_d_pC_per_N": 7.3, "size_of_hydrostatic_d_pC_per_N": 0.6, "largest_longitudinal_g_mV_m_per_N": 45.9, "largest_thickness_coupling_k2_percent": 2.8, "largest_shear_thickness_coupling_k2_percent": 5.0, "largest_clamped_film_e31f_C_per_m2": 0.92, "largest_harvesting_figure_GPa": 8.7, "e_C_per_m2": {"e15": -0.38, "e24": -0.39, "e31": -0.58, "e32": -0.62, "e33": 0.91}, "d_pC_per_N": {"d15": -5.5, "d24": -6.6, "d31": -2.4, "d32": -2.8, "d33": 4.7}, "elastic_constants_GPa": {"C11": 282, "C12": 128, "C13": 101, "C22": 275, "C23": 103, "C33": 312, "C44": 59.1, "C55": 68.5, "C66": 65.5}}, "ground_state": {"method": "r²SCAN", "program": "dft", "energy_above_hull_meV_per_atom": 10, "magnetic_order": "none"}, "notes_on_the_results": {"notes": ["The longitudinal e is largest in size along c, at +0.91 C/m². Of that, −0.77 comes from the electrons with the atoms held, and +1.68 from the atoms' shifts, to which the vibration at 363 cm⁻¹ (87% O, by kinetic energy) gives +0.88.", "A plate's most nearly longitudinal thickness vibration has a coupling k² of up to 2.8%, with the plate's normal along c. Along it, the static permittivity with the cell held is 10.6, and the stiffness against stretching is 312 GPa. A shear thickness vibration's k² is up to 5.0%, with the normal along (x, y, z) = (0.00, 0.54, 0.84). Its motion is along (x, y, z) = (0.00, 0.90, −0.43), with an e of 0.64 C/m² in size and a stiffness at zero field of 86.8 GPa. The static permittivity along that normal is 10.2.", "In a film that its substrate holds in the plane, the transverse coefficient e₃₁,f, which is the charge on its faces for a stretch in the plane, is up to 0.92 C/m² in size, with the film's normal along c. With that normal, e₃₁,f is −0.92 C/m² for a stretch along (x, y, z) = (0.00, 1.00, 0.00), against −0.88 for one across that. Of the −0.92, +0.62 comes from the electrons with the atoms held, and −1.54 from the atoms' shifts. The harvesting figure e₃₁,f²/ε is up to 8.7 GPa, with the normal along c, where the film's relative permittivity is 10.9.", "In size, the largest longitudinal d is 4.7 pC/N, along c. The largest voltage coefficient g of a plate with electrodes on its faces, which is d over the free crystal's permittivity, both along its normal, is 45.9 mV m/N, along c. The largest shear coefficient of any cut is 7.3 pC/N in size, with the field along (x, y, z) = (0.00, 0.50, 0.86), and the shear in a plane that contains the field. The hydrostatic coefficient, which is the polarisation that an equal pressure on all sides gives, is 0.6 pC/N in size. For a field along the polar axis, in whichever sense gives the larger result, the least of the three principal strain coefficients is −2.8 pC/N.", "The remaining notes are on the crystal's structure and ground state.", "The crystal lies 10 meV per atom above another structure of this formula, one from our own calculations in space group P3m1."]}, "run_times": {"this_property": ["r²SCAN DFPT Γ-point phonons, permittivity and Born charges with their ground state (16 atoms, 96 k-points, further k-points of its own for the field's response): 70 s on 16 vCPUs (AMD EPYC).", "r²SCAN single point with Berry-phase polarisation (16 atoms, 210 k-points): 56 s on 4 vCPUs (AMD EPYC).", "r²SCAN single point with Berry-phase polarisation, 6 runs (16 atoms, 210 k-points): 32 to 41 s each on 16 vCPUs (AMD EPYC), summing to 3.6 min.", "Together these used 81 vCPU-minutes."]}}